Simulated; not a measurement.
{"formula": "Rb2PaIr3O12", "space_group": "R-3m", "property": "magnetic ground state among collinear orders", "method": {"name": "r²SCAN", "program": "The DFT code, and the DFT code for spin–orbit coupling, in r²SCAN's locally collinear form", "known_error": "On oxides and halides that come out as metals without a U in our tests, it told rightly whether a magnet has a net moment or is an antiferromagnet in 25 of 44, and gave moments to 32 of 38 that have no magnetic order. Its competing phases and elements may have used any of our builds. Put on one zero, their energies agreed within 0.13 meV per atom in nine of ten, but about one magnetic run in fifty ended in another state."}, "notes": ["The moments are spins alone, and a site's is that within a sphere whose radius is about 0.4 of its atom's shortest bond. That holds only a third to three quarters of a 4d or 5d ion's spin.", "A label such as O1 counts that element's sites, in the structure's order.", "The values with spin–orbit coupling rest on a further run, with no atom moved and the spins started along c. All the others leave it out.", "Few compounds of Pa have been made, so a missing competing phase is likelier than usual.", "Without a U, r²SCAN can turn an insulating oxide or halide with moments into a metal.", "The magnetic orders were compared without spin–orbit coupling, which is strong on Ir, and can change which is lowest.", "r²SCAN can give a metal moments that are too large, or that the real one lacks, and can choose the wrong order."], "caution": "Some of these results are doubtful; see the notes after them.", "structure": {"cell": {"a": 7.186, "c": 18.824}, "sites": [["Rb", "6c", 0, 0, 0.3839], ["Pa", "3a", 0, 0, 0], ["Ir", "9d", 0.5, 0, 0.5], ["O", "18h", 0.1292, 0.8708, 0.1785], ["O", "18h", 0.1423, 0.8577, 0.9349]], "relaxed_in": "r²SCAN", "starting_structure": "a calculated one from the Alexandria database"}, "values": {"magnetic_order": "ferrimagnetic", "kind_of_order_is_decided_in_this_method": true, "net_moment_μB_per_formula_unit": 0.5, "magnetisation_T": 0.021, "site_moments_μB": {"Ir": [0.48, -0.78], "O1": [0.12, -0.05], "O2": [0.08, -0.1]}, "spin_polarisation_at_fermi_level_percent": -8, "with_spin_orbit": {"sizes_of_spin_moments_μB": {"Ir": 0.62}, "net_spin_moment_μB_per_formula_unit": 0.3}, "without_it_on_the_same_k_points": {"sizes_of_spin_moments_μB": {"Ir": {"from": 0.49, "to": 0.79}}, "net_spin_moment_μB_per_formula_unit": 0.53}, "list_of_orders": [{"order": "the ground state's order (spins opposed in 2/3 of the Ir–Ir pairs at 3.59 Å, 2/3 at 6.21 Å and 2/3 at 6.61 Å)", "energy_meV_per_magnetic_atom": -33}, {"order": "spins opposed in 2/3 of the Ir–Ir pairs at 3.59 Å, 2/3 at 6.21 Å and 1/3 at 6.61 Å", "energy_meV_per_magnetic_atom": -29}, {"order": "spins opposed in 2/3 of the Ir–Ir pairs at 3.59 Å, 1/3 at 6.21 Å and 1/3 at 6.61 Å", "energy_meV_per_magnetic_atom": -10.6}, {"order": "spins opposed in none of the Ir–Ir pairs at 3.59 Å, none at 6.21 Å and all at 6.61 Å (0.4 μB on Ir)", "energy_meV_per_magnetic_atom": -7.2}, {"order": "parallel spins (0.4 μB on Ir)", "energy_meV_per_magnetic_atom": 0}]}, "ground_state": {"method": "r²SCAN", "program": "The DFT code, and the DFT code for spin–orbit coupling, in r²SCAN's locally collinear form", "energy_above_hull_meV_per_atom": 37}, "notes_on_the_results": {"notes": ["By their coarse meshes of k-points, the list's energies can be several meV off.", "The polarisation is averaged over about 0.1 eV, and is negative since it favours the minority spin.", "Spins are opposed in 2/3 of the Ir–Ir pairs at 3.59 Å. The pairs that O bridges at over 140° are Ir–O–Ir at 3.59 Å (142°), 2/3 opposed.", "This is the lowest state found from seven collinear starts. The list's distances and energies, per Ir, are from rougher runs with fewer k-points, on the structure relaxed from parallel spins. With the two compared states relaxed and with the full k-points, this state lies 50 meV per Ir below parallel spins. The list leaves out further states, from +15.9 up.", "By our own fit to the orders' energies, the Ir–Ir pairs at 3.59 Å favour opposed spins, yet this order has 1/3 of them parallel. So a non-collinear order, which this search leaves out, is likely to be lower.", "In its magnetic order, a distortion strains the crystal by up to 0.2% and shifts atoms by up to 0.02 Å, which is averaged out in the structure that is given.", "Spin–orbit coupling takes the ground state's density of states at the Fermi level from 0.21 to 0.11 per eV per atom. The states vary steeply with energy near the Fermi level, so their average can be far from the density at that level itself.", "With the coupling, single spins ended up to 80° from their starting order and axis, so its changes include that.", "With spin–orbit coupling, Ir's spin density can point many ways within each atom, and r²SCAN has no unique form for that. The run with it takes the locally collinear form, which follows the spin's direction at each point. The gap and Ir's spin can depend strongly on that choice, and on the code. The projected form, which is the DFT code's default and takes only the spin along one axis, tends to give narrower gaps, and the multicollinear form wider ones. None is known to be the most accurate.", "The integral of the spin density's size, whatever its direction, is 4.15 μB per formula unit with the coupling and 3.85 without it."]}}